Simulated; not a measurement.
{"formula": "Co4Sb3As", "space_group": "Pmm2", "property": "Mössbauer parameters", "of": {"nucleus": "121Sb"}, "method": {"name": "r²SCAN", "program": "dft", "known_error": "In our tests its isomer shifts missed 16 measured ones by 0.5 mm/s on average, and its quadrupole couplings missed 83 measured ones of various elements, three of them Sb's, by 10% in the median."}, "notes": ["The parameters are for atoms at rest. Velocities are for the γ ray of 37.13 keV. The coupling is eQVzz, for the ground level's tabulated quadrupole moment Q of −543 mb (Stone, IAEA, INDC(NDS)-0833, 2021). A site's number counts its element's sites in the structure's order.", "The hyperfine field rests on the calculated magnetic order, leaves out its orbital and dipolar parts, and isn't given as a value. At Sb in Pd₂MnSb it was 15% too large (Phys. Rev. C 13, OSTI 7362589).", "The isomer shift is against InSb, from the density at the nucleus by a straight line that is fitted to the measured shifts of 16 sites. In our tests that line put InSb itself at +0.47 mm/s, and not at zero. How well it ranks similar crystals hasn't been tested.", "Spin–orbit coupling is left out, which can move the gradients at and beside Sb. In our tests it moved some heavy elements' by next to nothing, and Bi's in Bi₂Se₃ by over half.", "The gradients are those of the magnetic state, whose order, uneven filling of the orbitals or slight distortion can give a site a gradient or an asymmetry that the structure's symmetry forbids.", "The remaining notes are on the crystal's structure and ground state.", "r²SCAN puts the magnetic metals Cr, Fe and Co too low in energy beside many of their compounds, so one that has been made can seem unstable, most of all where that element is among its competing phases.", "r²SCAN can give a metal moments that are too large, or that the real one lacks, and can choose the wrong order."], "structure": {"cell": {"a": 3.805, "b": 5.131, "c": 6.545}, "sites": [["Co", "2g", 0, 0.2599, 0], ["Co", "2h", 0.5, 0.2546, 0.477], ["Sb", "1a", 0, 0, 0.3252], ["Sb", "1b", 0, 0.5, 0.6538], ["Sb", "1c", 0.5, 0, 0.8219], ["As", "1d", 0.5, 0.5, 0.1589]], "relaxed_in": "r²SCAN", "starting_structure": "a calculated one from the Open Quantum Materials Database"}, "values": {"sites": {"Sb1": {"isomer_shift_mm_per_s": 1.38, "quadrupole_coupling_mm_per_s": -3.98, "Vzz_1e21_V_per_m2": 9.08, "asymmetry": 0.44, "Vzz_axis": "along b", "contact_hyperfine_field_T": null}, "Sb2": {"isomer_shift_mm_per_s": 1.25, "quadrupole_coupling_mm_per_s": -5.54, "Vzz_1e21_V_per_m2": 12.6, "asymmetry": 0.18, "Vzz_axis": "along b", "contact_hyperfine_field_T": null}, "Sb3": {"isomer_shift_mm_per_s": 0.91, "quadrupole_coupling_mm_per_s": -4.6, "Vzz_1e21_V_per_m2": 10.5, "asymmetry": 0.08, "Vzz_axis": "along b", "contact_hyperfine_field_T": null}}, "mean_isomer_shift_mm_per_s": 1.18}, "ground_state": {"method": "r²SCAN", "program": "dft", "energy_above_hull_meV_per_atom": 93, "magnetic_order": "antiferromagnetic"}, "notes_on_the_results": {"notes": ["At Sb1 the calculation gives a contact hyperfine field of zero.", "At Sb2 the calculation gives a contact hyperfine field of zero.", "At Sb3 the calculation gives a contact hyperfine field of zero.", "By Löwdin's projections, Sb1's valence shell holds 1.63 s and 3.43 p electrons, of which the p orbital along the axis of Vzz holds 1.10 electrons, and the two across it 1.17 each on average; Sb2's valence shell holds 1.64 s and 3.42 p electrons, of which the p orbital along the axis of Vzz holds 1.08 electrons, and the two across it 1.17 each on average; Sb3's valence shell holds 1.67 s and 3.44 p electrons, of which the p orbital along the axis of Vzz holds 1.09 electrons, and the two across it 1.17 each on average. These counts move charge from anions to cations, so they compare only between sites with like neighbours, and to about 0.03 electron. In our tests an imbalance of under 0.2 electron followed the gradient poorly. In a few test crystals an s electron was worth about −19 mm/s of shift, and a p electron +1."]}, "run_times": {"this_property": ["r²SCAN single point with electric field gradients, 2 runs (16 atoms, spin-polarised): 70 s (360 k-points) and 2.5 min (864 k-points) on 16 vCPUs (AMD EPYC).", "r²SCAN single point (16 atoms, 360 k-points, spin-polarised): 98 s on 16 vCPUs (AMD EPYC).", "Together these used 85 vCPU-minutes."]}}